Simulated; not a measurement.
{"material": "amorphous Mg₀.₆B₀.₄O₁.₂ on Si", "family": "amorphous insulators on silicon, germanium and other cubic channels", "design": {"channel": "Si", "host": "Mg", "guest": "B", "share": 0.4, "nitrogen": 0}, "what": "one cell of amorphous Mg₀.₆B₀.₄O₁.₂", "formula": "Mg36B24O72", "method": "Quenched from the melt with the learned potential PET-MAD, which also gave the vibrations, and relaxed with its cell in r²SCAN (our DFT code). The gap with vibrations is from one snapshot, so its difference from the gap at rest is noisy. A gap is at Γ. It passes over one filled level for every 20 anions, and up to as many empty ones that are spread over fewer than ten atoms. The optical permittivity is from r²SCAN in VASP.", "check_against_measurements": {"summary": "This method failed its check, against internal photoemission from one group on 12 channels and photoemission from seven groups on silicon. Between channels, a change in the insulator's conduction edge over the channel's valence edge was 0.68 eV off (root mean square), where 0.5 was allowed and predicting no change gives 0.70. A change of insulator was 0.69 eV off for electrons, against 0.64, and 0.87 for holes, against 0.92. Without silica, both were about twice as far off as predicting no change. Against internal photoemission, the conduction edges of insulators other than silica lay 0.5 eV too low on silicon, on average, and 0.5 eV too high on germanium. Barriers for holes were 0.7 eV too high on average, and Al₂O₃'s and HfO₂'s on silicon 0.9 to 2.3 eV too high. Nine of the alloy channels weren't compared, SiGe among them. The channel's gap, which the barrier for electrons subtracts, is unchecked, as are the density, the permittivity and the bonds.", "properties": {}}, "caveats": ["By our own rule, a cell is partly crystallised if its cations' strongest Bragg peak is over half a perfect crystal's. Glassy ones have 0.15 to 0.4 of it, and some lie between.", "The hybrid's gaps of these glasses can miss those of real films by about 2 eV either way. Silica's is 9.9 eV against a measured 8.9 (Afanas'ev and Stesmans, 2000)."], "quench_ps": 15.0, "partly_crystallised": false, "density_g_cm3": 2.412, "optical_permittivity_zz": 2.393, "gap_ev": {"r2scan": 4.393, "hse06": 5.46, "dielectric_dependent_pbe0": 7.823, "dielectric_dependent_pbe0_with_vibrations": 7.484}, "cations": {"B": {"anions_around": 3.042, "median_bond_angstrom": 1.378}, "Mg": {"anions_around": 4.722, "median_bond_angstrom": 2.025}}, "largest_force_left_ev_angstrom": 0.024, "structure_from_learned_potential": {"lattice_angstrom": [[11.634, 0.0, 0.0], [0.0, 11.634, 0.0], [0.0, 0.0, 11.634]], "sites_fractional": [["B", 0.8739, 0.5776, 0.3873], ["B", 0.4974, 0.1989, 0.6059], ["Mg", 0.214, 0.8369, 0.3248], ["O", 0.6492, 0.3742, 0.4119], ["O", 0.113, 0.2447, 0.1448], ["B", 0.2586, 0.882, 0.9824], ["Mg", 0.6686, 0.3073, 0.7191], ["B", 0.4445, 0.7045, 0.6861], ["Mg", 0.5328, 0.9357, 0.4348], ["O", 0.22, 0.9166, 0.6487], ["O", 0.9952, 0.2826, 0.6767], ["B", 0.5991, 0.4771, 0.3886], ["O", 0.8156, 0.8135, 0.6265], ["O", 0.31, 0.3907, 0.6555], ["O", 0.5661, 0.4368, 0.708], ["O", 0.1919, 0.3091, 0.5069], ["O", 0.4797, 0.7614, 0.1847], ["O", 0.6899, 0.176, 0.8225], ["Mg", 0.7353, 0.9139, 0.0411], ["Mg", 0.9328, 0.3298, 0.8273], ["B", 0.9092, 0.7744, 0.9865], ["O", 0.225, 0.154, 0.7604], ["Mg", 0.9046, 0.683, 0.5645], ["O", 0.1383, 0.6916, 0.8304], ["O", 0.7903, 0.0098, 0.8954], ["B", 0.491, 0.5414, 0.214], ["Mg", 0.3027, 0.6588, 0.1296], ["O", 0.2921, 0.941, 0.8846], ["O", 0.6461, 0.7604, 0.0645], ["Mg", 0.1415, 0.9805, 0.7907], ["O", 0.5536, 0.9245, 0.7739], ["Mg", 0.4368, 0.0116, 0.1762], ["O", 0.6167, 0.1999, 0.5969], ["B", 0.4481, 0.8087, 0.2894], ["Mg", 0.2974, 0.4162, 0.3018], ["Mg", 0.8508, 0.8731, 0.7823], ["Mg", 0.1306, 0.1995, 0.6224], ["Mg", 0.8719, 0.0789, 0.266], ["O", 0.9339, 0.2541, 0.2507], ["O", 0.6824, 0.8791, 0.486], ["B", 0.0342, 0.946, 0.383], ["B", 0.9287, 0.3145, 0.5848], ["O", 0.1039, 0.1049, 0.9156], ["O", 0.8943, 0.4284, 0.5703], ["Mg", 0.081, 0.5891, 0.9531], ["B", 0.0661, 0.7582, 0.7639], ["O", 0.5543, 0.0496, 0.3019], ["O", 0.3312, 0.3415, 0.1202], ["O", 0.179, 0.9244, 0.0568], ["Mg", 0.4472, 0.8648, 0.895], ["Mg", 0.2912, 0.6617, 0.8783], ["Mg", 0.1698, 0.0932, 0.0789], ["O", 0.4217, 0.7228, 0.7985], ["B", 0.1512, 0.9895, 0.5687], ["Mg", 0.9479, 0.0472, 0.9775], ["B", 0.1753, 0.1866, 0.8657], ["O", 0.9797, 0.629, 0.4104], ["B", 0.27, 0.3874, 0.5454], ["O", 0.983, 0.0935, 0.1359], ["O", 0.7819, 0.6312, 0.4375], ["Mg", 0.3437, 0.2996, 0.7896], ["O", 0.3867, 0.5629, 0.2649], ["O", 0.5883, 0.5076, 0.2714], ["B", 0.0094, 0.2027, 0.1754], ["O", 0.828, 0.5867, 0.682], ["O", 0.7677, 0.0068, 0.6295], ["Mg", 0.3911, 0.4502, 0.014], ["O", 0.3338, 0.1315, 0.1245], ["O", 0.0549, 0.0432, 0.6287], ["B", 0.783, 0.1305, 0.8753], ["B", 0.5465, 0.4685, 0.8214], ["O", 0.9991, 0.4531, 0.0754], ["Mg", 0.6401, 0.7047, 0.4806], ["B", 0.9122, 0.4854, 0.003], ["O", 0.4972, 0.5474, 0.0968], ["O", 0.3194, 0.7798, 0.0017], ["O", 0.247, 0.5444, 0.001], ["Mg", 0.3835, 0.6252, 0.4372], ["O", 0.0671, 0.9141, 0.2773], ["O", 0.2058, 0.2901, 0.9095], ["O", 0.8897, 0.238, 0.5057], ["O", 0.0456, 0.725, 0.653], ["Mg", 0.1278, 0.6157, 0.3306], ["O", 0.0211, 0.8611, 0.8074], ["O", 0.3454, 0.2488, 0.2933], ["O", 0.3277, 0.4562, 0.4664], ["O", 0.4425, 0.2101, 0.5038], ["O", 0.2304, 0.0792, 0.5298], ["O", 0.1506, 0.4671, 0.253], ["Mg", 0.3392, 0.046, 0.6625], ["Mg", 0.6288, 0.0669, 0.7132], ["O", 0.8031, 0.5182, 0.0226], ["O", 0.8307, 0.7482, 0.9012], ["Mg", 0.1809, 0.7686, 0.5689], ["Mg", 0.5919, 0.218, 0.4215], ["Mg", 0.906, 0.0763, 0.5553], ["O", 0.5486, 0.5479, 0.4688], ["O", 0.7242, 0.1556, 0.3317], ["O", 0.4489, 0.1759, 0.7101], ["Mg", 0.6521, 0.5858, 0.0409], ["Mg", 0.167, 0.392, 0.0793], ["O", 0.8003, 0.3977, 0.7478], ["O", 0.9906, 0.7037, 0.0295], ["O", 0.5197, 0.9177, 0.0544], ["O", 0.906, 0.8827, 0.0429], ["O", 0.1146, 0.9142, 0.4702], ["Mg", 0.9941, 0.4178, 0.2391], ["O", 0.2372, 0.7051, 0.4299], ["Mg", 0.4499, 0.4773, 0.5984], ["Mg", 0.8125, 0.3218, 0.3725], ["O", 0.9525, 0.4911, 0.8878], ["B", 0.839, 0.4741, 0.6655], ["B", 0.5237, 0.8866, 0.6674], ["O", 0.6188, 0.5415, 0.8778], ["O", 0.3733, 0.9002, 0.292], ["Mg", 0.2923, 0.1938, 0.4354], ["O", 0.7273, 0.0134, 0.1864], ["O", 0.4809, 0.9667, 0.5916], ["B", 0.6676, 0.0711, 0.2688], ["O", 0.8769, 0.1922, 0.9087], ["B", 0.755, 0.899, 0.5758], ["B", 0.3367, 0.238, 0.1769], ["Mg", 0.0615, 0.8228, 0.1328], ["O", 0.451, 0.414, 0.8695], ["O", 0.8676, 0.4762, 0.3263], ["B", 0.5493, 0.8118, 0.1002], ["O", 0.9374, 0.007, 0.405], ["O", 0.1742, 0.7218, 0.2075], ["O", 0.5333, 0.7713, 0.6339], ["O", 0.4959, 0.7702, 0.3883], ["O", 0.3856, 0.6336, 0.6173], ["Mg", 0.7932, 0.5774, 0.8476]]}, "structure_after_r2scan": {"lattice_angstrom": [[11.531, 0.127, -0.053], [0.127, 11.468, -0.234], [-0.053, -0.234, 11.91]], "sites_fractional": [["B", 0.8702, 0.5698, 0.3965], ["B", 0.4948, 0.2088, 0.6023], ["Mg", 0.209, 0.8391, 0.3306], ["O", 0.6454, 0.3716, 0.4095], ["O", 0.1152, 0.2405, 0.1438], ["B", 0.2585, 0.8686, 0.9831], ["Mg", 0.6651, 0.3169, 0.7212], ["B", 0.4397, 0.7091, 0.6862], ["Mg", 0.5433, 0.9365, 0.4414], ["O", 0.2277, 0.914, 0.6409], ["O", 0.9953, 0.2841, 0.6772], ["B", 0.5947, 0.476, 0.3896], ["O", 0.8336, 0.8246, 0.6254], ["O", 0.2973, 0.4018, 0.649], ["O", 0.5485, 0.442, 0.7127], ["O", 0.1831, 0.3094, 0.5036], ["O", 0.5175, 0.7696, 0.1992], ["O", 0.6901, 0.1801, 0.8164], ["Mg", 0.7373, 0.9154, 0.0326], ["Mg", 0.9314, 0.3291, 0.8241], ["B", 0.9131, 0.7742, 0.9852], ["O", 0.2271, 0.1541, 0.7573], ["Mg", 0.9141, 0.6805, 0.5692], ["O", 0.1519, 0.6767, 0.8293], ["O", 0.7919, 0.0089, 0.8875], ["B", 0.4907, 0.5414, 0.2148], ["Mg", 0.2828, 0.6552, 0.1312], ["O", 0.2908, 0.9256, 0.8883], ["O", 0.6475, 0.7624, 0.0485], ["Mg", 0.1506, 0.9734, 0.7859], ["O", 0.5483, 0.9293, 0.7783], ["Mg", 0.4356, 0.008, 0.1831], ["O", 0.6145, 0.2111, 0.5957], ["B", 0.4541, 0.81, 0.2911], ["Mg", 0.2971, 0.4167, 0.2992], ["Mg", 0.8617, 0.864, 0.7836], ["Mg", 0.1311, 0.1994, 0.6204], ["Mg", 0.8803, 0.0677, 0.2596], ["O", 0.9401, 0.2463, 0.2556], ["O", 0.6882, 0.8681, 0.4886], ["B", 0.0307, 0.9538, 0.3842], ["B", 0.9305, 0.3212, 0.5871], ["O", 0.1128, 0.1048, 0.9115], ["O", 0.9036, 0.4396, 0.5797], ["Mg", 0.0838, 0.5865, 0.9466], ["B", 0.081, 0.7457, 0.7638], ["O", 0.5579, 0.0429, 0.3082], ["O", 0.3333, 0.3399, 0.1277], ["O", 0.1777, 0.9173, 0.0549], ["Mg", 0.4516, 0.8598, 0.8987], ["Mg", 0.3081, 0.6344, 0.8808], ["Mg", 0.1752, 0.089, 0.0709], ["O", 0.4254, 0.7171, 0.7977], ["B", 0.1527, 0.9864, 0.5647], ["Mg", 0.9526, 0.047, 0.9681], ["B", 0.1825, 0.1864, 0.8637], ["O", 0.9754, 0.625, 0.4143], ["B", 0.2597, 0.3917, 0.5395], ["O", 0.9804, 0.0927, 0.124], ["O", 0.7784, 0.6202, 0.4531], ["Mg", 0.3339, 0.3163, 0.7807], ["O", 0.3838, 0.5685, 0.2614], ["O", 0.5857, 0.5083, 0.2767], ["B", 0.0113, 0.1983, 0.1729], ["O", 0.8321, 0.5996, 0.6931], ["O", 0.7606, 0.0155, 0.6194], ["Mg", 0.3866, 0.4427, 0.019], ["O", 0.3362, 0.1272, 0.1227], ["O", 0.0566, 0.0418, 0.6271], ["B", 0.7841, 0.1305, 0.8666], ["B", 0.5305, 0.4886, 0.8204], ["O", 0.989, 0.4418, 0.0827], ["Mg", 0.6361, 0.7014, 0.4824], ["B", 0.91, 0.4814, 0.0078], ["O", 0.4996, 0.5394, 0.1001], ["O", 0.3215, 0.7654, 0.0054], ["O", 0.2383, 0.5356, 0.0107], ["Mg", 0.3828, 0.6296, 0.4301], ["O", 0.0615, 0.9308, 0.2759], ["O", 0.215, 0.2914, 0.9093], ["O", 0.8876, 0.2448, 0.5089], ["O", 0.0639, 0.7129, 0.6532], ["Mg", 0.1205, 0.619, 0.3325], ["O", 0.0335, 0.8518, 0.8079], ["O", 0.3416, 0.2433, 0.2935], ["O", 0.3204, 0.4566, 0.4631], ["O", 0.439, 0.21, 0.5015], ["O", 0.2317, 0.079, 0.5289], ["O", 0.1479, 0.468, 0.2525], ["Mg", 0.3423, 0.0517, 0.6554], ["Mg", 0.622, 0.0721, 0.7065], ["O", 0.7992, 0.5193, 0.0202], ["O", 0.835, 0.7481, 0.8999], ["Mg", 0.209, 0.7475, 0.581], ["Mg", 0.5909, 0.2155, 0.4224], ["Mg", 0.9036, 0.0809, 0.558], ["O", 0.5408, 0.5481, 0.4708], ["O", 0.7267, 0.1528, 0.3311], ["O", 0.446, 0.191, 0.7045], ["Mg", 0.6476, 0.5877, 0.0395], ["Mg", 0.162, 0.3923, 0.0857], ["O", 0.7989, 0.4077, 0.7461], ["O", 0.9943, 0.7021, 0.0284], ["O", 0.5138, 0.9184, 0.0583], ["O", 0.9085, 0.886, 0.0392], ["O", 0.1143, 0.918, 0.4636], ["Mg", 0.9919, 0.4133, 0.243], ["O", 0.2342, 0.7056, 0.4274], ["Mg", 0.4389, 0.4836, 0.5943], ["Mg", 0.8118, 0.3125, 0.371], ["O", 0.9547, 0.4852, 0.8963], ["B", 0.8425, 0.4853, 0.6707], ["B", 0.5249, 0.8893, 0.6724], ["O", 0.6135, 0.546, 0.8792], ["O", 0.3672, 0.8922, 0.2818], ["Mg", 0.2872, 0.1913, 0.4317], ["O", 0.7276, 0.007, 0.185], ["O", 0.493, 0.9733, 0.5965], ["B", 0.6705, 0.0652, 0.2704], ["O", 0.8802, 0.1912, 0.8986], ["B", 0.7615, 0.9012, 0.5742], ["B", 0.3364, 0.234, 0.1787], ["Mg", 0.0579, 0.8293, 0.1342], ["O", 0.42, 0.4628, 0.8636], ["O", 0.8646, 0.4674, 0.333], ["B", 0.557, 0.8164, 0.1014], ["O", 0.9295, 0.0104, 0.4089], ["O", 0.1605, 0.7246, 0.2142], ["O", 0.5299, 0.772, 0.6362], ["O", 0.49, 0.7744, 0.3942], ["O", 0.3705, 0.6484, 0.6131], ["Mg", 0.7918, 0.5778, 0.8529]]}, "run_times": ["r²SCAN and HSE06 on the channel's crystal in our DFT code (8 atoms): 26 s on 16 vCPUs (Intel Xeon).", "melt, quench and vibrations of the glass with PET-MAD, 6 runs (132 atoms): 3,853 to 4,611 s each on 4 vCPUs (AMD EPYC).", "r²SCAN relaxation of the glass in our DFT code, 6 runs (132 atoms): 146 to 517 s each on 16 vCPUs (AMD EPYC, Intel Xeon).", "levels of the glass in our DFT code, once with HSE06 and twice with dielectric-dependent PBE0, 6 runs (132 atoms): 343 to 592 s each on 16 vCPUs (Intel Xeon).", "melt and quench of the insulator on the channel with PET-MAD, 10 runs (247 atoms): 493 to 1,513 s each on 16 vCPUs (AMD EPYC, Intel Xeon).", "r²SCAN relaxation of the stack in our DFT code, 10 runs (247 atoms): 98 to 249 s each on 16 vCPUs (AMD EPYC, Intel Xeon)."]}